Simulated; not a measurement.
{"formula": "NdB6", "space_group": "Pm-3m", "property": "the elastic constants, and the bulk, shear and Young's moduli", "method": {"name": "small strains, starting from the crystal as relaxed in PBE+D3", "program": "our DFT code", "run_in": "PBE+D3", "as_run": ["Our DFT code strained the relaxed crystal, in PBE+D3."], "in_general": "The cell is strained slightly along each independent direction, its atoms are relaxed, and the elastic constants are read from the stresses, in the ground state's own method and magnetic order. The moduli are Hill's means for a dense polycrystal at 0 K. They say how a perfect crystal gives at first, and nothing of when it yields or breaks. Our DFT code, VASP or ABINIT gives the forces and stresses, and our own scripts fit the constants to them. Outside our DFT code they also relax the atoms, and they correct VASP's stress for its cutoff.", "caveats": ["Our PAW files hold the 4f electrons of Nd in the core, as those of a trivalent ion, so its 4f moments and levels are left out unless a method treats that shell by name."]}, "notes": ["Our DFT code strained the relaxed crystal, in PBE+D3."], "caution": "Some of these results are doubtful; see the notes after them.", "values": {"bulk_modulus_in_GPa": 182, "shear_modulus_in_GPa": 115, "Young's_modulus_in_GPa": 284}, "structure": {"cell": {"a": 4.104}, "sites": [["Nd", "1a", 0, 0, 0], ["B", "6f", 0.1993, 0.5, 0.5]], "relaxed_in": "PBE+D3", "starting_structure": "a measured one from the Crystallography Open Database"}, "notes_on_the_results": {"notes": ["Elastic constants in GPa (atoms relaxed under strains of about 2%): C₁₁ = 482, C₁₂ = 31.5, C₄₄ = 70.3.", "A polycrystal, by Hill's mean: bulk modulus 182 GPa, shear modulus 115 GPa, Young's modulus 284 GPa, Poisson's ratio 0.24. The crystal is so anisotropic that the mean is only a rough guide, since Reuss's and Voigt's bounds put the shear modulus between 96.9 and 132 GPa."]}, "run_times": {"this_calculation": ["Our DFT code, PBE+D3 relaxation in a fixed cell for the elastic constants, 2 runs (7 atoms, 17×17×17 k-mesh, 5 steps): 10 to 12 s each on 16 vCPUs (AMD EPYC)."]}}